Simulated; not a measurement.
{"formula": "Cs2CuPuBr6", "space_group": "C2/m", "property": "relaxed structure and formation energy", "method": {"name": "r²SCAN+U (U = 1 eV on Pu)", "program": "dft", "known_error": "On 18 oxides and halides of Np and Pu in our tests, each left out of the fit of its elements' energies, it missed measured formation enthalpies by 0.04 eV per atom on average, but, partly against estimated enthalpies, it put some halides 0.05 to 0.27 too low."}, "notes": ["A learned potential took the relaxation's first steps, and DFT finished it. No distortion of lower symmetry was looked for, except any that an order of spins or orbitals brings, so the crystal may be unstable against one.", "The values with spin–orbit coupling rest on a further run, with no atom moved and the spins started along c. All the others leave it out.", "The hull is built from a list of measured and predicted phases of these elements, in the same method. Most of those were relaxed by a learned potential and then loosely by DFT, which in a few left the potential's cell as it was.", "The energies of the metals with a U, and of O₂, F₂ and Cl₂, each have a shift that is fitted to measured formation enthalpies.", "The density takes Pu's mass number as 244.", "A label such as Br1 counts that element's sites, in the structure's order.", "The formation energy is relative to bcc Cs, fcc Cu, Pu's fitted energy and solid Br₂.", "Our list of phases has no other structure of this formula, so none was compared.", "r²SCAN binds monovalent Cu in halides too weakly against divalent Cu and the metal, by 0.3 to 0.5 eV for each Cu atom in our tests against measurement. So it makes the real CuCl, CuBr and CuI unstable, and halides with less Cu too stable.", "The moments on plutonium are the spins alone, without the orbital moment, which opposes the spin and is usually as large or larger. The real moments on plutonium, and their order, may be quite different, or they may vanish. With five 5f electrons plutonium's real moment is about 1 μB at most, and with six it is zero, so a larger spin here doesn't mean a larger real moment.", "Plutonium has no stable isotope, so this crystal is radioactive.", "The formation energy isn't corrected for spin–orbit coupling.", "In our tests on NpO₂ and PuO₂, the gap in r²SCAN+U was 0.9 to 1.4 eV too narrow (against the measured gaps in McCleskey et al., J. Appl. Phys. 113, 013515, 2013).", "r²SCAN+U can choose the wrong magnetic order, or give one to a crystal that really has none."], "caution": "Some of these results are doubtful; see the notes after them.", "structure": {"cell": {"a": 13.249, "b": 8.013, "c": 6.824, "beta": 91.65}, "sites": [["Cs", "4i", 0.3491, 0, 0.2269], ["Cu", "2a", 0, 0, 0], ["Pu", "2c", 0, 0, 0.5], ["Br", "4i", 0.148, 0, 0.8241], ["Br", "8j", 0.1041, 0.2556, 0.294]], "relaxed_in": "r²SCAN+U (U = 1 eV on Pu)", "before_relaxation": {"source": "a calculated one from the Alexandria database", "space_group": "P-3m1", "cell": {"a": 7.953, "c": 6.686}, "sites": [["Cs", "2d", "1/3", "2/3", 0.2391], ["Cu", "1a", 0, 0, 0], ["Pu", "1b", 0, 0, 0.5], ["Br", "6i", 0.1635, 0.8365, 0.7647]]}}, "values": {"formation_energy_eV_per_atom": -1.718, "energy_above_hull_meV_per_atom": 16, "band_gap_eV": 1.52, "gap_is_direct": false, "least_direct_gap_eV": 1.57, "density_g_per_cm3": 4.83, "volume_Å3_per_atom": 36.21, "magnetic_order": "ferromagnetic", "kind_of_order_is_decided_in_this_method": false, "net_moment_μB_per_formula_unit": 5.0, "band_gap_with_spin_orbit_eV": 1.59, "dimensions_of_bonding": 3, "is_polar": false, "nearest_neighbours_Å": {"Cu–Br": 2.33, "Pu–Br": 2.86, "Cs–Br": 3.77}, "neighbours": {"Cs": "11 Br at 3.77 to 4.12 Å [1 more Br at 4.93 Å]", "Cu": "6 Br (2 at 2.33 and 4 at 3.16 Å, the nearest two 180° apart)", "Pu": "6 Br (4 at 2.86 and 2 at 2.91 Å) [PuBr₆ octahedron]", "Br1": "1 Cu at 2.33 Å, 1 Pu at 2.91 Å and 3 Cs (1 at 3.77 and 2 at 4.02 Å)", "Br2": "1 Pu at 2.86 Å, 1 Cu at 3.16 Å and 4 Cs at 3.85 to 4.12 Å"}, "shortest_distances_of_other_pairs_Å": {"Cu–Pu": 3.41}, "lowest_mixture_of_other_formulas": [{"formula": "Cs3PuBr6", "space_group": "P2_1/c", "share_of_atoms": 0.6, "formation_energy_eV_per_atom": -2.081, "structure_is_by_analogy": true}, {"formula": "CsPu2Br7", "space_group": "Pnma", "share_of_atoms": 0.2, "formation_energy_eV_per_atom": -2.049, "structure_is_by_analogy": true}, {"formula": "Cu3Br4", "space_group": "P-43m", "share_of_atoms": 0.175, "formation_energy_eV_per_atom": -0.432, "structure_is_from": "OQMD"}, {"formula": "Cu", "share_of_atoms": 0.025}], "energy_above_that_mixture_meV_per_atom": 16}, "notes_on_the_results": {"notes": ["Another state ties with parallel spins, which are shown by convention.", "The crystal's relaxation moved far from the starting structure.", "The crystal's relaxation began in space group P-3m1 with 10 atoms in the primitive cell, and didn't keep that symmetry.", "Through its 6 Br, Cu shares faces with 2 Pu. Through its 6 Br, Pu shares faces with 2 Cu. That count leaves out Cs.", "The magnetic order is undecided, since the lowest states are too close to rank with confidence.", "Occupations of the f shells' natural orbitals, out of 1 for each spin, with U = 1 eV on Pu: Pu, majority 1.00 × 3, 0.99 × 2, 0.09, 0.08 and minority 0.05, 0.04, 0.03, 0.02, 0.01 × 2, 0.00. These 5f orbitals are found without spin–orbit coupling, which would mix them, so the real states are combinations of them.", "The electrons with a U may settle in several states, and this is the lowest that a search found in this cell. The orbitals with a U have less symmetry than the starting structure, and the atoms were free to follow. An order of f orbitals can distort a crystal far more here than it really does.", "The band gap is indirect, from a point near k = (0.07, 0.36, 0.45) to the zone-boundary point k = (1, 0, 0). Both edges of the gap belong to the majority spin. The least direct gap within one spin lies at the zone-boundary point k = (0.5, 0.5, −0.5). Here k is in the reciprocal axes of the conventional cell."]}, "run_times": {"relaxation_and_ground_state": ["The learned potential PET-OMat, first guess at the structure, which DFT may not use (10 atoms): 9 s on 4 vCPUs (AMD EPYC).", "r²SCAN+U single point, 12 runs (spin-polarised): from 32 s (10 atoms, 18 k-points, light settings) to 5.8 min (20 atoms, 16 k-points, light settings) on 4 vCPUs (Intel Xeon), summing to 27 min.", "r²SCAN+U single point, 4 runs (20 atoms, spin-polarised): from 26 s (18 k-points, light settings) to 1.7 min (60 k-points) on 16 vCPUs, summing to 3.7 min.", "r²SCAN+U search for the lowest filling of the orbitals, 3 runs (10 atoms, 9 k-points, spin-polarised, light settings): 48 s to 2.3 min each on 4 vCPUs, summing to 4.3 min.", "r²SCAN+U relaxation, 6 runs (spin-polarised): from 70 s (10 atoms, 50 k-points, 2 steps) to 6.5 min (20 atoms, 72 k-points, 2 steps) on 16 vCPUs (Intel Xeon), summing to 24 min.", "r²SCAN+U relaxation (20 atoms, 60 k-points, spin-polarised, 2 steps): 5.3 min on 32 vCPUs (Intel Xeon).", "r²SCAN+U single point with band energies, 2 runs (10 atoms, 144 k-points, spin-polarised): 29 s (bands at 67 k-points) and 1.8 min (bands at 50 k-points) on 16 vCPUs.", "r²SCAN+U single point with band energies (10 atoms, 18 k-points, bands at 16 k-points, spin-polarised): 98 s on 4 vCPUs (Intel Xeon).", "r²SCAN+U+SOC single point with band energies (10 atoms, 18 k-points, bands at 16 k-points): 2.1 min on 16 vCPUs (Intel Xeon).", "Together these used 14 vCPU-hours."]}}